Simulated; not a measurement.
{"formula": "AgHf4Te8", "space_group": "F-43m", "property": "Bader charges", "method": {"name": "r²SCAN+rVV10, with Bader's analysis of the density", "program": "our DFT code", "known_error": "In our tests on over 100 crystals, our DFT code's and VASP's mean charges of an element differed by 0.01 e in the median, and by about 0.3 e at most, in perchlorates, where our DFT code's match a calculation with all the electrons."}, "notes": ["Sites are numbered by element in the order of the structure's list, and are given only where an element's atoms differ by 0.05 e or more.", "A Bader charge is not an oxidation state: in a salt it's usually smaller, and in an alloy it also counts how the atoms share the space.", "Our own script averages the atoms' charges, and gives any maximum of the density on a bond between two like atoms of a non-metal or metalloid to those atoms.", "Electrons between the atoms, as in an electride, count as an atom's unless the density has a maximum there.", "The values leave out spin–orbit coupling."], "values": {"mean_charges_e": {"Ag": 0.13, "Hf": 1.81, "Te": -0.92}, "charges_of_unlike_sites_e": {"Te1": -0.88, "Te2": -0.96}, "mean_basin_volumes_Å3": {"Ag": 23.9, "Hf": 15.3, "Te": 39.2}}, "structure": {"cell": {"a": 11.683}, "sites": [["Ag", "4a", 0, 0, 0], ["Hf", "16e", 0.381, 0.381, 0.381], ["Te", "16e", 0.1325, 0.1325, 0.1325], ["Te", "16e", 0.6271, 0.6271, 0.6271]], "relaxed_in": "r²SCAN+rVV10", "starting_structure": "a calculated one from the Alexandria database"}, "ground_state": {"method": "r²SCAN+rVV10", "program": "our DFT code", "energy_above_hull_meV_per_atom": 67, "magnetic_order": "none"}, "run_times": {"this_property": ["Our DFT code, r²SCAN+rVV10 single point with Bader charges (13 atoms, 6×6×6 k-mesh): 65 s on 4 vCPUs (Intel Xeon)."]}}